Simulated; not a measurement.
{"reaction": "Zr(NMe2)4(NH3) → Zr(NMe2)4 + NH3", "what": "Loss of NH3 from amminetetrakis(dimethylamido)zirconium as a neutral molecule, in the gas", "ligands": {"NMe2": "dimethylamido", "NH3": "ammine"}, "about": "Each species is calculated as one uncharged molecule in vacuum, in its lowest form found, whatever its form in a real solid, liquid or vapour. Molecules are chosen to fill series, and some have never been made.", "series": ["Loss of NH3 from M(NMe2)4(NH3) as a neutral molecule, in the gas", "Loss of L from Zr(NMe2)4L as a neutral molecule, in the gas", "Loss of NH3 from Zr(NH3)Z4 as a neutral molecule, in the gas"], "method": {"program": "The DFT code, in Gaussian basis sets, with all electrons and scalar relativity (X2C).", "structures": "Shapes, conformers and spins were searched with the learned potential OrbMol-v2. The lowest few of each spin were then relaxed in PBE0-D3(BJ), which also gave the harmonic vibrations. That used x2c-TZVPPall on C and H, and the energies' basis on other atoms.", "energies": "Single points on those structures, each with a search for lower electronic states, in x2c-TZVPPall (quadruple zeta from K on) with added diffuse functions, and with no counterpoise correction. Open shells are unrestricted, and so is a singlet where that lowers it. Each species has the spin that is lowest in ωB97M-V, which is the main method. ωB97M(2) is a double hybrid.", "CCSD(T)": "On restricted Hartree–Fock orbitals, in x2c-TZVPPall, plus MP2's change on going to x2c-QZVPPall with added diffuse functions. Hf to Hg instead have cc-pwCVTZ-PP and cc-pwCVQZ-PP, with core potentials. The valence is correlated, with any shells just under it, and the rest is frozen. It isn't extrapolated to a complete basis.", "thermal_terms": "An ideal gas at 1 bar, of rigid rotors with PBE0-D3(BJ)'s unscaled harmonic vibrations. The entropy of modes under about 100 cm⁻¹ is damped by Grimme's formula. Only one conformer counts, so entropies and free energies of floppy molecules are rough. All the methods share these terms, and the spin–orbit shift.", "charges_and_bond_orders": "Intrinsic charges and spin populations come from the DFT code's own form of intrinsic atomic orbitals, and bond orders are Wiberg–Mayer indices in similar orbitals.", "spin_orbit_coupling": "Its shift is that of self-consistent two-component PBE0, in a triple-zeta basis with spin–orbit core potentials on heavy atoms. A light degenerate radical has its first-order lowering instead, and a free F, Cl or Br atom has its hydride's shift plus that lowering (an atom's from the DFT code's built-in PBE atom)."}, "check_against_measurements": "This reaction counts as unchecked, as the check had too few cases like it. On 25 measured binding enthalpies of neutral ligands (mostly CO on transition metals, and amines and ethers on group 13), ωB97M-V is off by a mean of 13 kJ/mol (12%), and misses the marks that were set beforehand.", "check_of_the_search": "Of 139 random reactions that were searched again, with 2.5 times the effort and other random starts, 0 of 263 species and 2 of 32 saddles came out over 4 kJ/mol lower. The largest fall in a barrier was 41 kJ/mol (13%). The reaction enthalpies moved by a mean of 0.1 kJ/mol (0.04%). That leaves out 1 whose repeat hadn't ended.", "products_less_reactants": {"enthalpy_at_298_K_kJ_per_mol": {"ωB97M-V": 44.1, "PBE0-D3(BJ)": 40.6, "r²SCAN-D4": 40.0, "ωB97M(2)": 41.9, "CCSD(T)": 43.1}, "agreement": "The 5 values agree on its sign. They span 4 kJ/mol, or 9% of ωB97M-V's.", "its_parts_kJ_per_mol": {"ωB97M-V electronic energy": 49.8, "spin–orbit shift": 0.0, "PBE0-D3(BJ) zero-point energy": -8.0, "heating to 298 K": 2.4}, "PBE0-D3(BJ)_entropy_at_298_K_J_per_mol_K": 143, "ωB97M-V_Gibbs_energy_at_1_bar_kJ_per_mol": {"298 K": 2, "500 K": -27, "700 K": -55}, "D3(BJ)_dispersion's_part_of_PBE0's_value_kJ_per_mol": 17.1}, "the_broken_bond_in_PBE0-D3(BJ)": {"ligand": "NH3", "distances_Å": {"Zr–N": 2.551}, "bond_order": 0.23, "relaxed_force_constant_N_per_m": 50, "ligand's_intrinsic_charge_e": 0.13, "ligand's_Bader_charge_e": 0.04, "electronic_energy_to_part_the_unrelaxed_fragments_kJ_per_mol": 73, "their_relaxation_afterwards_kJ_per_mol": {"the rest": -27, "the ligand": 0}}, "ceilings_on_the_rate": {"method": "A rough ceiling, as no path was searched: the equilibrium constant, times the rate at which the two products would rejoin if every collision of hard spheres 5 Å across did so, and at most kT/h. A barrier to rejoining, a change of spin or the need to line up makes the real rate lower, perhaps by powers of ten. It's the forward rate alone, in the high-pressure limit, so a small molecule at a reactor's pressure can be far slower, and a surface far faster. The rates aren't checked against measurements, and an error of 10 kJ/mol changes one 8-fold at 300 °C. The methods share their entropies, whose error can be tenfold too, and isn't in the spread.", "200 °C": {"log10_of_the_rate_per_s": {"ωB97M-V": 12.6, "PBE0-D3(BJ)": 12.9, "r²SCAN-D4": 13.0, "ωB97M(2)": 12.8, "CCSD(T)": 12.7}, "spread_across_methods_in_powers_of_ten": 0.4, "at the cap that kT/h sets": ["r²SCAN-D4"], "in_ωB97M-V": {"set_by": "the products' parting", "ΔH_kJ_per_mol": 42, "log10_of_the_prefactor_of_exp(−ΔH/RT)_per_s": 17.2}}, "300 °C": "In every method it's at the cap that kT/h sets, 10^13.1 per s, so the energies don't limit it.", "400 °C": "In every method it's at the cap that kT/h sets, 10^13.1 per s, so the energies don't limit it."}, "species": [{"species": "Zr(NMe2)4(NH3)", "name": "amminetetrakis(dimethylamido)zirconium", "formula": "C8H27N5Zr", "spin": "singlet", "starts_relaxed": {"by the learned potential": 48, "by DFT, until clearly higher": 4}, "in_PBE0-D3(BJ)": {"bonds_to_the_centre": [{"ligand": "NMe2", "count": 2, "distances_Å": {"Zr–N": 2.065}, "bond_order": 0.94, "relaxed_force_constant_N_per_m": 246, "ligand's_intrinsic_charge_e": -0.36}, {"ligand": "NMe2", "count": 2, "distances_Å": {"Zr–N": 2.08}, "bond_order": 0.88, "relaxed_force_constant_N_per_m": 242, "ligand's_intrinsic_charge_e": -0.39}, {"ligand": "NH3", "count": 1, "distances_Å": {"Zr–N": 2.551}, "bond_order": 0.23, "relaxed_force_constant_N_per_m": 50, "ligand's_intrinsic_charge_e": 0.13}], "angles_degrees": {"N–Zr–N": [82, 83, 95, 99, 117, 121, 177]}, "centre's_charge_e": {"intrinsic": 1.39, "Bader": 2.43}, "dipole_moment_D": 3.76, "highest_filled_level_eV": -5.11, "orbital_gap_eV": 4.51, "zero_point_energy_kJ_per_mol": 949.6, "entropy_at_298_K_J_per_mol_K": 674, "strongest_harmonic_infrared_bands_[cm⁻¹,km/mol]": [[985, 572], [1124, 234], [2930, 331], [2948, 745], [2974, 350]], "atoms_Å": "Zr 0.000 0.000 0.000; C 1.215 -2.709 -0.891; N 1.384 -1.282 -0.839; C 2.513 -0.838 -1.610; H 1.077 -3.073 -1.921; H 0.338 -3.019 -0.315; H 2.083 -3.247 -0.478; H 3.462 -1.258 -1.240; H 2.605 0.252 -1.573; H 2.431 -1.125 -2.670; C -1.674 -0.447 2.646; N -1.405 -0.831 1.290; C -2.319 -1.848 0.839; H -2.716 -0.117 2.781; H -1.513 -1.272 3.361; H -1.040 0.388 2.958; H -3.369 -1.526 0.927; H -2.142 -2.088 -0.212; H -2.221 -2.781 1.418; C -2.348 0.944 -1.631; N -1.168 0.121 -1.709; C -1.023 -0.467 -3.008; H -3.267 0.370 -1.828; H -2.323 1.774 -2.355; H -2.452 1.387 -0.635; H -0.127 -1.088 -3.049; H -0.941 0.294 -3.802; H -1.884 -1.101 -3.275; C 0.581 2.801 1.352; N 0.545 2.001 0.161; C 0.847 2.787 -1.008; H -0.095 3.667 1.288; H 1.587 3.206 1.561; H 0.269 2.226 2.230; H 0.759 2.182 -1.914; H 0.159 3.640 -1.119; H 1.867 3.200 -0.977; N 1.505 -0.219 2.048; H 1.085 -0.609 2.882; H 2.177 -0.890 1.695; H 2.012 0.617 2.310"}}, {"species": "Zr(NMe2)4", "name": "tetrakis(dimethylamido)zirconium (TDMAZ)", "formula": "C8H24N4Zr", "spin": "singlet", "starts_relaxed": {"by the learned potential": 32, "by DFT, until clearly higher": 2}, "in_PBE0-D3(BJ)": {"bonds_to_the_centre": [{"ligand": "NMe2", "count": 4, "distances_Å": {"Zr–N": 2.047}, "bond_order": 0.94, "relaxed_force_constant_N_per_m": 269, "ligand's_intrinsic_charge_e": -0.34}], "angles_degrees": {"N–Zr–N": [108, 109, 110, 111]}, "centre's_charge_e": {"intrinsic": 1.39, "Bader": 2.39}, "dipole_moment_D": 0.2, "highest_filled_level_eV": -5.68, "orbital_gap_eV": 5.37, "zero_point_energy_kJ_per_mol": 851.0, "entropy_at_298_K_J_per_mol_K": 625, "strongest_harmonic_infrared_bands_[cm⁻¹,km/mol]": [[541, 218], [984, 569], [1287, 212], [2960, 1021], [2992, 412]], "atoms_Å": "Zr 0.000 0.000 0.000; C -2.975 0.766 -0.880; N -1.595 0.504 -1.180; C -1.305 0.581 -2.590; H -3.282 1.771 -1.206; H -3.647 0.049 -1.376; H -3.153 0.695 0.195; H -1.902 -0.133 -3.176; H -0.250 0.349 -2.787; H -1.496 1.584 -3.000; C 2.268 -2.052 -0.642; N 0.865 -1.734 -0.676; C 0.091 -2.760 -1.329; H 2.686 -2.181 -1.652; H 2.837 -1.256 -0.154; H 2.462 -2.985 -0.092; H -0.968 -2.485 -1.364; H 0.164 -3.724 -0.803; H 0.422 -2.931 -2.364; C 2.409 1.508 1.038; N 1.392 1.513 0.017; C 1.496 2.656 -0.850; H 2.286 0.649 1.708; H 2.371 2.412 1.664; H 3.422 1.449 0.613; H 0.708 2.642 -1.607; H 1.401 3.602 -0.295; H 2.463 2.687 -1.374; C -1.067 0.834 2.648; N -0.641 -0.333 1.916; C -0.687 -1.531 2.709; H -0.995 1.735 2.028; H -2.113 0.753 2.982; H -0.451 1.009 3.543; H -0.350 -2.388 2.124; H -0.043 -1.458 3.599; H -1.704 -1.745 3.067"}}, {"species": "NH3", "name": "ammonia", "formula": "H3N", "smiles": "N", "spin": "singlet"}], "run_times": ["search over shapes, conformers and spins, with the learned potential OrbMol-v2, 3 runs (4 to 41 atoms): 11 to 551 s each on 4 vCPUs (AMD EPYC).", "PBE0-D3(BJ) relaxations and vibrations, in the DFT code, 2 runs (37 to 41 atoms): 526 to 989 s each on 16 vCPUs (AMD EPYC).", "single points in four functionals, with PBE0's charges and bond orders, in the DFT code, 2 runs (37 to 41 atoms): 180 to 382 s each on 16 vCPUs (AMD EPYC).", "PBE0-D3(BJ) relaxations and vibrations, in the DFT code (4 atoms): 7 s on 4 vCPUs (AMD EPYC).", "single points in four functionals, with PBE0's charges and bond orders, in the DFT code (4 atoms): 15 s on 4 vCPUs (AMD EPYC).", "PBE0 single points without and with spin–orbit coupling, in the DFT code, 2 runs (37 to 41 atoms): 14 to 49 s each on 16 vCPUs (AMD EPYC).", "CCSD(T) in a triple-zeta basis, and MP2 in a quadruple-zeta one, in the DFT code, 2 runs (37 to 41 atoms): 71 to 123 s each on one H200.", "PBE0 single points without and with spin–orbit coupling, in the DFT code (4 atoms): 3 s on 4 vCPUs (AMD EPYC).", "CCSD(T) in a triple-zeta basis, and MP2 in a quadruple-zeta one, in the DFT code (4 atoms): 3 s on 4 vCPUs (AMD EPYC).", "PBE0-D3(BJ) single points of the two unrelaxed fragments, in the DFT code (37 atoms): 28 s on 16 vCPUs (AMD EPYC)."]}